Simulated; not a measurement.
{"formula": "Bi4(P2S6)3", "space_group": "P2_1/c", "property": "refractive index and optical absorption", "method": {"name": "r²SCAN+rVV10 by independent particles, moved to HSE06's gap, without excitons, local fields, phonons or spin–orbit coupling", "program": "dft", "known_error": "In our tests on 54 crystals with direct gaps over 1.2 eV, it missed the refractive index measured below the gap by 3% on average, while Abbe numbers were about a quarter too high, and absorption near the edge was often only half the measured."}, "notes": ["Local fields would lower the index and the absorption most for light polarised perpendicular to its layers. In our tests on four layered semiconductors, that index less the one within the layers was 0.2 to 0.6 too high, so a large birefringence may be half the real one, and a small one many times too small or of the wrong sign. If p, d or f levels of Bi form a band edge, spin–orbit coupling mixes them, which can brighten a weak or forbidden transition, though not one that parity forbids, and can shrink the spread between polarisations.", "The onsets share the error of HSE06's gap. In our tests on 56 compounds of Tl, Pb or Bi, HSE06 without spin–orbit coupling missed the measured gap by 0.5 eV on average, and was usually too wide.", "The remaining notes are on the crystal's structure and ground state.", "Without spin–orbit coupling, the gap in r²SCAN+rVV10 of a compound of Pb, Bi or Po can be far wider than the real one, as it is in PbTe and Bi₂Te₃.", "With spin–orbit coupling a gap in r²SCAN+rVV10 is usually too narrow, so it needn't be nearer the real one than the gap without."], "caution": "Some of these results are doubtful; see the notes after them.", "values": {"refractive_index_at_long_wavelengths": 2.73, "electronic_permittivity": 7.43, "refractive_index_at_589_nm": 2.98, "refractive_index_at_589_nm_by_polarisation": {"perpendicular to the ab plane": 2.85, "along b": 3.0, "along a": 3.08}, "birefringence_at_long_wavelengths": 0.172, "birefringence_at_589_nm": 0.227, "abbe_number": null, "onset_of_direct_absorption_at_1_per_μm_eV": 2.78, "onset_above_band_gap_eV": 0.32, "onset_of_direct_absorption_at_10_per_μm_eV": 3.1, "direct_absorption_at_589_nm_per_μm": 0, "efficiency_of_an_ideal_solar_cell_0.5_μm_thick_by_direct_absorption_percent": 7.8}, "structure": {"cell": {"a": 9.164, "b": 7.197, "c": 21.93, "beta": 112.74}, "sites": [["Bi", "4e", 0.0757, 0.0786, 0.3349], ["Bi", "4e", 0.3899, 0.1952, 0.6488], ["P", "4e", 0.0735, 0.0554, 0.1436], ["P", "4e", 0.2496, 0.671, 0.6866], ["P", "4e", 0.4229, 0.5639, 0.9521], ["S", "4e", 0.1205, 0.1465, 0.0655], ["S", "4e", 0.1422, 0.0585, 0.8792], ["S", "4e", 0.1456, 0.2506, 0.7172], ["S", "4e", 0.1667, 0.6331, 0.1136], ["S", "4e", 0.2055, 0.5869, 0.9554], ["S", "4e", 0.225, 0.7388, 0.2694], ["S", "4e", 0.424, 0.1171, 0.3813], ["S", "4e", 0.4644, 0.5605, 0.7017], ["S", "4e", 0.4739, 0.1889, 0.0514]], "relaxed_in": "r²SCAN+rVV10", "starting_structure": "a guess, made by putting other elements into another crystal's structure, and relaxing or resizing it with learned potentials"}, "ground_state": {"method": "r²SCAN+rVV10", "program": "dft", "energy_above_hull_meV_per_atom": 0, "magnetic_order": "none"}, "notes_on_the_results": {"notes": ["Every transition is moved up by 0.49 eV, which makes the least direct gap 2.46 eV, as in HSE06. That is also its band gap.", "The transition across r²SCAN+rVV10's least direct gap, at Γ, is forbidden or nearly so: its Kane energy 2|p|²/m is under 0.01 eV. The first transition at that point whose mean Kane energy is 1 eV or more lies 0.83 eV higher.", "Direct absorption that is under 1 per μm, but can still matter in a thick piece, begins at the least direct gap of 2.46 eV.", "Some polarisation reaches 1 per μm at 2.74 eV, and at 2.89 eV all of them do, a spread of 0.15 eV. The first polarisation lies at 27° from a and the last at 55° from c, 86° apart.", "Up to 9 eV, the mean ε₂, smoothed by 0.1 eV, has a peak of 11 at 4.3 eV.", "The mean index rises by 0.2607 from 656 to 486 nm, for an Abbe number of 7.6, which doesn't count, since the crystal absorbs at or near those wavelengths.", "Sunlight (AM1.5G) offers 6.7 mA/cm² above the band gap of 2.46 eV, of which a film 500 nm thick on a mirror, with no reflection at its front, absorbs 4.0. With only the radiative loss of a perfect absorber with that gap, a film's efficiency would be 7.8%.", "Spin–orbit coupling, which is left out, narrows the least direct gap by 0.44 eV, and may move the onsets by as much. The absorption at 589 nm could then be much stronger. A solar cell's efficiency could be far from this one.", "The remaining notes are on the crystal's structure and ground state.", "The ground state's band edges weren't searched for again with spin–orbit coupling, so its gap with that may be too wide."]}, "run_times": {"this_property": ["HSE06 single point with band energies (56 atoms, 4 k-points, bands at 6 k-points): 48 s on 32 vCPUs (AMD EPYC).", "r²SCAN+rVV10 single point with independent-particle optics (56 atoms, 18 k-points, 442 bands, k·p interpolation between the k-points): 84 s on 16 vCPUs (AMD EPYC).", "r²SCAN+rVV10 single point with independent-particle optics (56 atoms, 18 k-points, 1 k-point for the optics, 94 empty bands): 69 s on 16 vCPUs (AMD EPYC).", "Together these used 66 vCPU-minutes."]}}